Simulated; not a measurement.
{"formula": "Cu2ZnGeS4", "space_group": "I-42m", "property": "point defect", "of": {"defect": "F on S's site"}, "method": {"name": "HSE06 supercell at one k-point, with the atoms held where r²SCAN left them after a search in PBEsol, and corrected for its size", "program": "VASP 6.6.1, with our DFT code for the band gap and the permittivities, our DFT code for the step to the valence-band top, and pydefect 0.10.1 for the correction", "known_error": "Twenty donors' levels were 0.13 eV from measured ones on average, but the eight deeper than 0.1 eV were 0.3 off and the worst 1.2. Any check of this hybrid's levels against measurement, here or in the notes, used r²SCAN's step from the supercell's highest filled level to the valence-band top. None was repeated with the hybrid's own step, which is used here. That step is calculated in our DFT code, and is taken to be the same in VASP."}, "notes": ["Charges from +1 to −3 were calculated, in a supercell of 48 atoms whose images lie 9.9 Å apart. There, at one mean-value k-point, away from Γ, VASP relaxed 15 defect structures with PBEsol, and then, with r²SCAN, the best at each charge that the defect held. A relaxation stops, often at its first step in the second functional, once it is predicted to gain under 4 meV more in the first or 8 meV in the second, and that gain is counted. One that runs out of steps may have up to 50 meV left. The size correction (after Kumagai and Oba) uses a static permittivity of 10.0 to 10.7 by axis.", "Only the nearest neighbours are listed, so longer bonds may be left out.", "The remaining notes are on the crystal's structure and ground state.", "r²SCAN puts Cu's and Ag's filled d levels too high, so such a compound's gap is typically 0.6 to 1.1 eV too narrow, and can close."], "caution": "Some of these results are doubtful; see the notes after them.", "structure": {"cell": {"a": 5.28, "c": 10.626}, "sites": [["Cu", "4d", 0, 0.5, 0.25], ["Zn", "2a", 0, 0, 0], ["Ge", "2b", 0, 0, 0.5], ["S", "8i", 0.2422, 0.2422, 0.373]], "relaxed_in": "r²SCAN", "starting_structure": "a calculated one from the Materials Project"}, "values": {"host_band_gap_eV": 1.64, "stable_charges": [1, -1], "transition_levels": [{"charges": "+1/-1", "above_valence_band_eV": 0.88, "below_conduction_band_eV": 0.76}]}, "ground_state": {"method": "r²SCAN", "program": "our DFT code", "energy_above_hull_meV_per_atom": 0, "magnetic_order": "none"}, "notes_on_the_results": {"notes": ["VASP then ran HSE06 on five of the defect's structures and on the perfect cell, with the atoms held. Those are the states that were stable in r²SCAN or might become so, and the hybrid hasn't tested any other charge. The valence-band top is the perfect cell's highest level, moved by HSE06's own step from its k-point to the true top, and the gap of 1.6 eV is HSE06's by our DFT code. The step from the perfect cell's highest filled level to the valence-band top is 0.36 eV, by two HSE06 runs in our DFT code on r²SCAN's structures: the perfect supercell at its one k-point, and the crystal's own cell on a k-mesh. Having only one k-point shifts that level, usually downwards through the exact exchange, and counting the step from it cancels that error.", "As the Fermi level rises through the gap, the defect's charge goes from +1 to −1. (+1/−1) lies 0.88 eV above the valence-band top and 0.76 eV below the conduction-band bottom. It takes more than one electron at once (negative U), and there the charge 0 lies 0.27 eV higher.", "Counting from the valence-band top, the study from r²SCAN's energies, in the same gap, has (+1/−1) at 0.85 eV.", "At a charge of +1, it has 1 Ge at 1.83 Å and 1 Zn at 2.44 Å, where S had 1 Ge at 2.26 Å, 2 Cu at 2.28 Å and 1 Zn at 2.35 Å, and lies 0.7 Å off the site. At a charge of −1, it has 1 Zn at 1.94 Å and 2 Cu at 2.35 to 2.39 Å, where S had 1 Ge at 2.26 Å, 2 Cu at 2.28 Å and 1 Zn at 2.35 Å, and lies 0.9 Å off the site.", "Another form of this crystal is 5 meV per atom lower, so this one may be unstable to a distortion that this supercell can't hold."]}, "run_times": {"this_property": ["Our DFT code, r²SCAN single point (8 atoms, 75 k-points): 4 s on 4 vCPUs (AMD EPYC).", "Our DFT code, HSE06 single point with band energies (8 atoms, 5×5×5 k-mesh, bands at 1 k-point): 28 s on 16 vCPUs (AMD EPYC).", "Our DFT code, r²SCAN single point with band energies (8 atoms, 147 k-points, bands at 4 k-points): 6 s on 4 vCPUs (AMD EPYC).", "Our DFT code, r²SCAN DFPT Γ-point phonons, permittivity and Born charges with their ground state (8 atoms, 245 k-points, 2,400-point non-uniform k-mesh for the field's response in a reduced basis): 9.8 min on 16 vCPUs (AMD EPYC).", "pydefect, finite-size charge corrections, 22 runs: 2 to 3 s each on 4 vCPUs, summing to 58 s.", "Our DFT code, HSE06 single point of the perfect supercell for the step to the valence-band top (48 atoms, 1 k-point): 23 s on 16 vCPUs (Intel Xeon).", "Our DFT code, HSE06 single point with band edges for the step to the valence-band top (8 atoms, 180 k-points): 59 s on 16 vCPUs (Intel Xeon).", "Its runs, timed or not, include those on the perfect crystal, and the semilocal search for the defect's structures."]}}